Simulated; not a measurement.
{"layers_of": "cod", "formula": "C8H12", "series": "Only the coverage changes.", "abbreviations": {"cod": "1,5-cyclooctadiene, C8H12"}, "face": "Rh(100)", "about": "Part of a network of reactions for the thermal atomic layer deposition of Rh on itself. The slab was cut from the crystal at rev-vdW-DF2's lattice (a = 3.811 Å), and is 7.6 Å thick, with its lowest 60% of atoms held. In rev-vdW-DF2 its surface energy is 14% above that of the lowest face that was tried, (111). In rev-vdW-DF2's tests of this slab with Cl, CO and an adatom, a finer k-mesh than the energies' moved an energy of adsorption by up to 0.01 eV (0.6%), a wider cell (where the site was the same) by 0.007 eV (0.4%), and more held layers by 0.02 eV (1.1%), where the percentages are of those energies' mean size.", "method": "Plane-wave PAW DFT in our DFT code. rev-vdW-DF2 made the structures and vibrations, from starts that learned potentials proposed, and r²SCAN+rVV10, optB88-vdW and RPBE are single points on those structures. optB88-vdW is close kin to rev-vdW-DF2, so their agreement shows little. RPBE has no dispersion, so it binds large fragments too weakly, to the slab and to each other. A star marks what is adsorbed. Energies are electronic, with no zero-point energy unless they say so. PET-MAD ran with D3 dispersion. The slab is Rh125, with its lowest 75 atoms held, in a cell of 1.82 nm² by 27.5 Å, with a dipole correction. Its k-mesh is 2×2 shifted for structures and 3×3 shifted for energies, which are extrapolated from a Gaussian smearing of 0.2 eV. Each energy had a search for lower electronic states. rev-vdW-DF2's also tested for a magnet, and the other methods have spin only where it found one. Each layer is the lowest that was found with every copy whole and touching the slab, and with no atom of the slab over about 1.8 Å from its site. It has to repeat with the cell, so an order that doesn't fit is missed. Copies may not come within bonding distance, of about 1.25 single bonds, except by metal, Si or B atoms, or as bare P. Nothing here tests a layer against breaking up, or against a compound of the film. The cell holds only a few copies, and some counts can't pack evenly in it. So where the binding jumps, and by how much, depends on the cell as well as on the ligand. ", "known_errors": ["Against 9 binding energies of H, O and small molecules on Ru, Rh and Ir, derived from measurements, the mean absolute error was 0.33 eV (29% of the mean size) in rev-vdW-DF2, 0.49 (43%) in r²SCAN+rVV10, 0.33 (29%) in optB88-vdW and 0.29 (25%) in RPBE. In rev-vdW-DF2, all of them were too strong. RPBE's error is mostly that of NH₃ and two alkanes, which it binds too weakly or not at all. In rev-vdW-DF2, 7 differences between them of over 0.2 eV (0.61 on average) were 25% off, and 100% had the right sign. So rev-vdW-DF2 missed our pass mark (0.2 eV and 25%, with differences under 50% off and 85% right in sign). Trends between faces are barely tested. No measured case had a halogen, a precursor or a large ligand, or was on Mo or a compound.", "Against the 7 densest layers seen in vacuum on Ru and Rh, the mean absolute error was 0.10 of a layer (17% of the mean size) in rev-vdW-DF2, 0.14 (23%) in r²SCAN+rVV10, 0.10 (17%) in optB88-vdW and 0.08 (14%) in RPBE. Ours end where one more molecule binds by under 30 kT, partly at assumed temperatures, and Cl's and Br's were 56% and 31% too dense in rev-vdW-DF2, though slow sticking may limit the measured ones. Against 2 measured falls of binding with coverage on Ru, the mean absolute error was 0.18 eV (41% of the mean size) in rev-vdW-DF2, 0.15 (34%) in r²SCAN+rVV10, 0.18 (40%) in optB88-vdW and 0.07 (16%) in RPBE. So rev-vdW-DF2 met our pass mark (20% in the layers, and 0.2 eV and 50% in the falls). No measured case was of a large ligand, or on Mo or a compound.", "For 42 random fragments and faces, a search twice as long from another seed differed by 0.010 eV a copy on average over 216 counts (4% of their mean change with coverage), and 0.24 at worst, where no atom of the slab had moved by over 0.8 Å. Where one had, it was 0.037 eV a copy on average over 69 counts (11% of their mean change with coverage), and 0.23 at worst.", "In 54 random cases with no spin in the narrower cells, VASP's r²SCAN+rVV10 gave the changes in a copy's mean energy with coverage within 0.011 eV of this program's on average (2.4% of their mean size), and 0.05 eV at worst."], "search": "At each count the learned potential PET-MAD began 48 to 96 relaxations, of ordered and random arrangements and of changes to the lowest. Another learned potential also ranked the lowest, with short anneals. DFT relaxed up to 5 of each count, and a lower one may exist.", "reaction": "cod(g) → cod*", "how_to_read": "A further copy's energy is the mean for those added since the row before. Structures have z from the clean slab's highest atom, and leave out H. Distances between copies leave out H.", "clean_face_in_rev-vdW-DF2": {"sides_Å": [[13.48, 0.0], [0.0, 13.48]], "repeats_of_its_smallest_cell": 25, "work_function_eV": 5.37, "highest_atoms_Å": "Rh 1.35 1.35 -1.83; Rh 1.35 4.04 -1.83; Rh 1.35 6.74 -1.83; Rh 1.35 9.43 -1.83; Rh 1.35 12.13 -1.83; Rh 4.04 1.35 -1.83; Rh 4.04 4.04 -1.83; Rh 4.04 6.74 -1.83; Rh 4.04 9.43 -1.83; Rh 4.04 12.13 -1.83; Rh 6.74 1.35 -1.83; Rh 6.74 4.04 -1.83; Rh 6.74 6.74 -1.83; Rh 6.74 9.43 -1.83; Rh 6.74 12.13 -1.83; Rh 9.43 1.35 -1.83; Rh 9.43 4.04 -1.83; Rh 9.43 6.74 -1.83; Rh 9.43 9.43 -1.83; Rh 9.43 12.13 -1.83; Rh 12.13 1.35 -1.83; Rh 12.13 4.04 -1.83; Rh 12.13 6.74 -1.83; Rh 12.13 9.43 -1.83; Rh 12.13 12.13 -1.83; Rh 0.00 0.00 0.00; Rh 0.00 2.70 0.00; Rh 0.00 5.39 0.00; Rh 0.00 8.09 0.00; Rh 0.00 10.78 0.00; Rh 2.69 0.00 0.00; Rh 2.69 2.70 0.00; Rh 2.70 5.39 0.00; Rh 2.70 8.09 0.00; Rh 2.69 10.78 0.00; Rh 5.39 0.00 0.00; Rh 5.39 2.70 0.00; Rh 5.39 5.39 0.00; Rh 5.39 8.09 0.00; Rh 5.39 10.78 0.00; Rh 8.09 0.00 0.00; Rh 8.09 2.70 0.00; Rh 8.09 5.39 0.00; Rh 8.09 8.09 0.00; Rh 8.09 10.78 0.00; Rh 10.78 0.00 0.00; Rh 10.78 2.70 0.00; Rh 10.78 5.39 0.00; Rh 10.78 8.09 0.00; Rh 10.78 10.78 0.00"}, "layers": [{"copies": 1, "per_nm²": 0.6, "each_further_copy_eV": {"rev-vdW-DF2": -2.39, "r²SCAN+rVV10": -2.84, "optB88-vdW": -2.31, "RPBE": -0.34, "range": "2.50 eV, 127% of their mean size (0.53 eV without RPBE)", "signs": "agree"}, "in_rev-vdW-DF2": {"copies_by_their_bonds": {"C to 1 Rh (×4)": 1}, "bonds_to_the_slab_Å": {"C–Rh": "2.12 to 2.16"}, "mean_bader_charge_e": -0.12, "work_function_eV": 4.7, "largest_move_of_a_slab_atom_Å": 0.08, "structure_Å": "C 11.02 2.03 2.12; C 11.05 0.57 2.06; C 10.21 -0.35 2.92; C 8.72 -0.05 3.17; C 7.86 0.66 2.12; C 7.83 2.12 2.06; C 8.68 3.04 2.92; C 10.17 2.74 3.17"}}, {"copies": 2, "per_nm²": 1.1, "each_further_copy_eV": {"rev-vdW-DF2": -2.31, "r²SCAN+rVV10": -2.77, "optB88-vdW": -2.25, "RPBE": -0.21, "range": "2.56 eV, 136% of their mean size (0.52 eV without RPBE)", "signs": "agree"}, "mean_of_all_copies_eV": {"rev-vdW-DF2": -2.35, "r²SCAN+rVV10": -2.8, "optB88-vdW": -2.28, "RPBE": -0.28}, "in_rev-vdW-DF2": {"copies_by_their_bonds": {"C to 1 Rh (×4)": 2}, "bonds_to_the_slab_Å": {"C–Rh": "2.12 to 2.16"}, "to_the_nearest_other_copy_Å": "4.31", "mean_bader_charge_e": -0.18, "work_function_eV": 4.24, "largest_move_of_a_slab_atom_Å": 0.08, "structure_Å": "C -0.23 8.74 2.12; C -0.26 10.20 2.06; C 0.58 11.11 2.93; C 2.08 10.82 3.17; C 2.92 10.12 2.12; C 2.96 8.65 2.06; C 2.12 7.74 2.92; C 0.62 8.03 3.17; C 11.00 2.05 2.12; C 11.04 0.58 2.06; C 10.19 -0.33 2.93; C 8.70 -0.03 3.17; C 7.85 0.67 2.12; C 7.82 2.13 2.06; C 8.66 3.05 2.92; C 10.15 2.76 3.16"}}, {"copies": 3, "per_nm²": 1.7, "each_further_copy_eV": {"rev-vdW-DF2": -1.84, "r²SCAN+rVV10": -2.39, "optB88-vdW": -1.78, "RPBE": 0.79, "range": "3.18 eV, 187% of their mean size (0.61 eV without RPBE)", "signs": "differ, but only by RPBE's"}, "mean_of_all_copies_eV": {"rev-vdW-DF2": -2.18, "r²SCAN+rVV10": -2.67, "optB88-vdW": -2.11, "RPBE": 0.08}, "in_rev-vdW-DF2": {"copies_by_their_bonds": {"C to 1 Rh (×4); H to 1 Rh": 1, "C to 1 Rh (×3); C to 2 Rh": 1, "C to 1 Rh (×4)": 1}, "bonds_to_the_slab_Å": {"C–Rh": "2.11 to 2.43", "H–Rh": "2.00"}, "to_the_nearest_other_copy_Å": "3.53 to 3.63", "mean_bader_charge_e": -0.25, "work_function_eV": 3.81, "largest_move_of_a_slab_atom_Å": 0.21, "structure_Å": "C -0.27 5.95 2.10; C 0.27 7.31 2.09; C 1.63 7.70 2.66; C 2.64 6.68 3.17; C 3.14 5.57 2.27; C 2.52 4.29 2.09; C 1.22 3.85 2.72; C 0.17 4.89 3.12; C 8.26 5.82 2.30; C 6.94 5.32 2.11; C 6.32 4.09 2.74; C 7.14 2.89 3.22; C 8.10 2.24 2.24; C 9.41 2.76 1.99; C 10.05 3.93 2.71; C 9.28 5.15 3.21; C 13.68 11.44 2.13; C 13.69 12.91 2.08; C 12.82 13.80 2.95; C 11.35 13.42 3.21; C 10.51 12.75 2.13; C 10.49 11.28 2.05; C 11.35 10.40 2.93; C 12.83 10.74 3.19"}}, {"copies": 4, "per_nm²": 2.2, "each_further_copy_eV": {"rev-vdW-DF2": -1.75, "r²SCAN+rVV10": -2.26, "optB88-vdW": -1.64, "RPBE": 0.89, "range": "3.15 eV, 193% of their mean size (0.62 eV without RPBE)", "signs": "differ, but only by RPBE's"}, "mean_of_all_copies_eV": {"rev-vdW-DF2": -2.07, "r²SCAN+rVV10": -2.57, "optB88-vdW": -1.99, "RPBE": 0.28}, "in_rev-vdW-DF2": {"copies_by_their_bonds": {"C to 1 Rh (×4)": 2, "C to 1 Rh (×3); C to 2 Rh": 1, "C to 1 Rh (×2); C to 2 Rh (×2); H to 1 Rh (×2)": 1}, "bonds_to_the_slab_Å": {"C–Rh": "2.11 to 2.40", "H–Rh": "1.91 to 1.92"}, "to_the_nearest_other_copy_Å": "3.57 to 3.71", "mean_bader_charge_e": -0.32, "work_function_eV": 3.57, "largest_move_of_a_slab_atom_Å": 0.38, "structure_Å": "C -0.31 5.88 2.10; C 0.23 7.24 2.10; C 1.56 7.64 2.71; C 2.59 6.62 3.21; C 3.13 5.54 2.28; C 2.52 4.27 2.08; C 1.23 3.81 2.71; C 0.15 4.82 3.11; C 8.33 5.84 2.32; C 7.00 5.36 2.16; C 6.37 4.13 2.79; C 7.19 2.93 3.24; C 8.13 2.27 2.25; C 9.44 2.77 1.98; C 10.10 3.93 2.70; C 9.35 5.16 3.21; C 5.08 9.43 1.94; C 4.04 10.44 1.95; C 3.86 11.42 3.10; C 4.42 12.84 2.89; C 5.70 12.94 2.08; C 6.58 11.75 1.99; C 6.76 10.82 3.20; C 6.17 9.42 2.99; C 13.63 11.46 2.13; C 13.65 12.93 2.08; C 12.77 13.81 2.96; C 11.31 13.41 3.23; C 10.49 12.75 2.13; C 10.49 11.28 2.04; C 11.32 10.40 2.95; C 12.81 10.74 3.19"}}, {"copies": 5, "per_nm²": 2.8, "each_further_copy_eV": {"rev-vdW-DF2": -0.97, "r²SCAN+rVV10": -0.86, "optB88-vdW": -1.43, "RPBE": -0.95, "range": "0.57 eV, 54% of their mean size (0.57 eV without RPBE)", "signs": "agree"}, "mean_of_all_copies_eV": {"rev-vdW-DF2": -1.85, "r²SCAN+rVV10": -2.22, "optB88-vdW": -1.88, "RPBE": 0.03}, "in_rev-vdW-DF2": {"copies_by_their_bonds": {"C to 1 Rh (×2)": 4, "C to 2 Rh (×4); H to 1 Rh (×4)": 1}, "bonds_to_the_slab_Å": {"C–Rh": "2.11 to 2.39", "H–Rh": "1.90 to 1.98"}, "to_the_nearest_other_copy_Å": "3.55 to 3.92", "mean_bader_charge_e": -0.21, "work_function_eV": 4.07, "largest_move_of_a_slab_atom_Å": 0.45, "structure_Å": "C 4.56 6.71 5.06; C 5.58 7.58 5.02; C 6.84 7.41 4.23; C 6.67 7.99 2.80; C 5.46 7.42 2.09; C 5.37 5.95 2.08; C 4.24 5.31 2.89; C 4.52 5.35 4.42; C 9.17 3.47 5.10; C 10.36 2.85 5.06; C 10.61 1.55 4.35; C 11.04 1.75 2.87; C 10.12 2.69 2.10; C 8.67 2.39 2.10; C 7.78 3.27 2.96; C 7.90 2.96 4.48; C 9.69 10.01 5.10; C 8.50 10.64 5.06; C 8.26 11.93 4.35; C 7.82 11.73 2.87; C 8.74 10.79 2.10; C 10.19 11.08 2.10; C 11.09 10.20 2.96; C 10.96 10.51 4.48; C 4.26 13.06 1.91; C 3.23 12.03 1.99; C 2.27 12.00 3.18; C 0.98 12.80 2.95; C 1.13 13.90 1.91; C 2.16 14.92 1.99; C 3.12 14.96 3.18; C 4.41 14.15 2.95; C 14.28 6.77 5.07; C 13.26 5.90 5.02; C 12.01 6.08 4.23; C 12.18 5.49 2.80; C 13.40 6.06 2.09; C 13.50 7.53 2.09; C 14.62 8.15 2.89; C 14.33 8.13 4.42"}}, {"copies": 7, "per_nm²": 3.9, "each_further_copy_eV": {"rev-vdW-DF2": 0.13, "r²SCAN+rVV10": -0.2, "optB88-vdW": -0.12, "RPBE": 3.29, "range": "3.49 eV, 373% of their mean size (0.33 eV without RPBE)", "signs": "differ"}, "mean_of_all_copies_eV": {"rev-vdW-DF2": -1.28, "r²SCAN+rVV10": -1.65, "optB88-vdW": -1.38, "RPBE": 0.96}, "in_rev-vdW-DF2": {"copies_by_their_bonds": {"C to 1 Rh (×2)": 6, "C to 1 Rh (×3)": 1}, "bonds_to_the_slab_Å": {"C–Rh": "2.08 to 2.54"}, "to_the_nearest_other_copy_Å": "3.10 to 3.27", "mean_bader_charge_e": -0.18, "work_function_eV": 4.02, "largest_move_of_a_slab_atom_Å": 0.2, "structure_Å": "C 3.87 8.22 4.64; C 3.00 9.20 4.91; C 3.27 10.65 4.62; C 2.86 11.11 3.19; C 3.29 10.17 2.08; C 4.75 9.92 2.01; C 5.16 8.53 2.45; C 5.21 8.40 4.01; C 2.05 5.58 5.30; C 2.93 4.58 5.16; C 2.87 3.49 4.13; C 3.47 3.76 2.73; C 3.09 5.12 2.24; C 1.71 5.46 2.15; C 1.19 6.55 3.04; C 0.86 5.91 4.42; C 6.24 13.78 5.31; C 7.21 12.87 5.16; C 7.13 11.71 4.21; C 7.67 11.95 2.77; C 7.19 13.24 2.15; C 5.72 13.36 2.14; C 5.05 14.35 3.07; C 4.96 13.83 4.54; C 0.74 1.48 5.14; C -0.31 2.31 5.11; C -1.48 2.26 4.17; C -1.26 2.94 2.79; C -0.03 2.44 2.07; C 0.15 1.00 1.99; C 1.34 0.50 2.77; C 1.03 0.28 4.27; C 12.04 11.67 5.28; C 12.93 10.67 5.15; C 12.78 9.48 4.26; C 13.33 9.58 2.82; C 12.88 10.84 2.11; C 11.43 11.09 2.13; C 11.01 12.27 3.01; C 10.76 11.84 4.49; C 8.34 3.84 5.28; C 7.39 4.77 5.16; C 6.26 4.70 4.17; C 6.58 5.29 2.76; C 7.78 4.68 2.08; C 7.88 3.21 2.08; C 8.94 2.68 3.03; C 8.43 2.57 4.49; C 9.83 8.09 5.30; C 10.71 7.10 5.09; C 10.53 6.01 4.08; C 10.99 6.35 2.64; C 10.43 7.65 2.09; C 8.97 7.85 2.14; C 8.51 8.86 3.18; C 8.50 8.24 4.61"}}, {"copies": 8, "per_nm²": 4.4, "each_further_copy_eV": {"rev-vdW-DF2": 6.47, "r²SCAN+rVV10": 6.01, "optB88-vdW": 6.53, "RPBE": 10.65, "range": "4.64 eV, 63% of their mean size (0.52 eV without RPBE)", "signs": "agree"}, "mean_of_all_copies_eV": {"rev-vdW-DF2": -0.32, "r²SCAN+rVV10": -0.69, "optB88-vdW": -0.39, "RPBE": 2.18}, "in_rev-vdW-DF2": {"copies_by_their_bonds": {"C to 1 Rh (×2)": 6, "C to 1 Rh (×2); H to 1 Rh": 2}, "bonds_to_the_slab_Å": {"C–Rh": "2.06 to 2.27", "H–Rh": "1.95 to 2.02"}, "to_the_nearest_other_copy_Å": "2.98 to 3.09", "mean_bader_charge_e": -0.18, "work_function_eV": 3.93, "largest_move_of_a_slab_atom_Å": 0.29, "structure_Å": "C 7.95 0.78 5.70; C 8.73 -0.24 5.32; C 9.71 -0.07 4.21; C 9.25 -0.48 2.80; C 8.21 0.39 2.15; C 8.46 1.82 2.34; C 7.67 2.34 3.56; C 8.08 2.13 5.06; C 4.56 5.37 5.23; C 5.31 4.34 4.84; C 4.83 3.33 3.86; C 5.24 3.64 2.40; C 4.74 4.97 1.95; C 3.29 5.01 2.11; C 2.74 5.77 3.30; C 3.15 5.49 4.79; C 10.41 9.96 5.45; C 11.32 10.87 5.12; C 12.23 10.66 3.96; C 11.87 11.11 2.53; C 10.73 10.36 1.94; C 10.72 8.92 2.14; C 9.75 8.52 3.23; C 10.16 8.66 4.73; C 4.20 12.53 5.28; C 2.98 11.98 5.28; C 1.82 12.48 4.49; C 1.63 11.96 3.05; C 2.81 12.33 2.19; C 3.40 13.64 2.30; C 4.74 13.69 2.96; C 4.60 13.76 4.51; C 7.32 10.20 4.82; C 6.73 9.05 5.16; C 5.38 8.71 4.65; C 5.34 7.94 3.31; C 5.97 8.62 2.10; C 5.68 10.05 1.97; C 6.79 10.96 2.43; C 6.71 11.23 3.95; C 14.52 2.60 5.31; C 13.95 1.42 5.59; C 12.67 1.01 4.94; C 12.65 0.46 3.45; C 13.57 1.00 2.36; C 13.33 2.41 2.11; C 14.24 3.36 2.85; C 13.91 3.56 4.35; C 9.66 5.70 5.28; C 10.66 4.88 4.97; C 10.53 3.87 3.88; C 10.95 4.29 2.48; C 10.15 5.44 1.97; C 8.70 5.22 2.08; C 7.90 5.90 3.18; C 8.28 5.63 4.68; C 0.22 8.33 5.33; C 1.20 9.18 5.01; C 2.35 8.97 4.06; C 2.11 8.90 2.51; C 0.70 8.56 2.17; C 0.26 7.20 2.25; C -0.61 6.74 3.39; C 0.00 6.95 4.81"}}, {"copies": 9, "per_nm²": 5.0, "each_further_copy_eV": {"rev-vdW-DF2": 10.03, "r²SCAN+rVV10": 9.79, "optB88-vdW": 10.3, "RPBE": 14.21, "range": "4.42 eV, 40% of their mean size (0.51 eV without RPBE)", "signs": "agree"}, "mean_of_all_copies_eV": {"rev-vdW-DF2": 0.83, "r²SCAN+rVV10": 0.48, "optB88-vdW": 0.8, "RPBE": 3.51}, "in_rev-vdW-DF2": {"copies_by_their_bonds": {"C to 1 Rh (×2)": 7, "C to 1 Rh; C to 2 Rh; H to 1 Rh": 1, "C to 1 Rh; C to 2 Rh": 1}, "bonds_to_the_slab_Å": {"C–Rh": "2.02 to 2.44", "H–Rh": "1.86"}, "to_the_nearest_other_copy_Å": "2.74 to 3.01", "mean_bader_charge_e": -0.2, "work_function_eV": 3.83, "largest_move_of_a_slab_atom_Å": 0.35, "structure_Å": "C 8.91 1.01 5.58; C 7.76 1.59 5.27; C 6.99 1.13 4.07; C 7.37 1.47 2.61; C 8.10 0.34 1.93; C 9.54 0.39 2.12; C 10.03 -0.31 3.36; C 9.39 -0.18 4.81; C 3.97 13.66 5.81; C 5.17 13.15 5.54; C 5.29 12.13 4.46; C 5.39 12.36 2.91; C 4.66 13.45 2.19; C 3.22 13.25 2.29; C 2.57 13.80 3.57; C 2.79 13.24 5.01; C 4.98 9.21 5.54; C 3.72 9.65 5.59; C 2.73 9.39 4.50; C 2.80 10.19 3.17; C 3.30 9.54 1.86; C 4.73 9.11 1.90; C 5.07 8.13 3.02; C 5.64 8.46 4.44; C 3.18 4.76 5.53; C 3.63 3.56 5.16; C 4.26 2.96 3.92; C 3.78 3.01 2.43; C 2.83 4.06 1.97; C 3.20 5.42 2.21; C 2.52 6.10 3.36; C 3.09 6.06 4.80; C 7.55 5.23 5.88; C 8.67 4.75 5.35; C 8.57 3.94 4.10; C 8.88 4.45 2.68; C 7.74 5.19 2.02; C 6.41 4.72 2.36; C 5.93 5.34 3.70; C 6.23 4.97 5.21; C 13.45 6.23 5.26; C 12.49 5.40 4.86; C 11.46 5.86 3.90; C 11.75 5.61 2.39; C 13.07 6.14 1.95; C 13.08 7.59 2.13; C 13.77 8.15 3.36; C 13.47 7.65 4.82; C 12.85 2.05 5.73; C 14.08 2.41 5.39; C 14.44 2.94 4.05; C 14.10 2.11 2.81; C 13.14 2.82 1.92; C 11.80 2.26 2.13; C 11.22 2.58 3.51; C 11.61 1.95 4.89; C 12.89 10.51 5.54; C 13.73 11.46 5.14; C 13.28 12.46 4.12; C 13.62 12.26 2.62; C 13.12 10.98 2.03; C 11.70 10.78 2.26; C 11.27 9.96 3.49; C 11.53 10.38 4.97; C 8.71 9.21 5.61; C 9.05 7.98 5.25; C 8.77 7.32 3.96; C 9.25 7.77 2.57; C 8.23 8.67 1.92; C 8.43 10.10 2.10; C 7.78 10.63 3.36; C 8.33 10.41 4.81"}}], "denser_layers": "The search stopped once further copies bound over 3.5 eV more weakly than a lone one on PET-MAD. Beyond 7 in the cell further copies are unbound against cod(g) in every method, so those rows are forced packings. A real layer may saturate well before that.", "whether_the_methods_agree_on_further_copies": {"margin_eV": 0.05, "on_each_member's_sign": {"agree": 5, "disagree": 3}, "on_each_pair's_order": {"agree": 24, "disagree": 4}}, "run_times": ["a search for a fragment's layers with the learned potential PET-MAD (305 atoms): 14,646 s on 16 vCPUs (Intel Xeon).", "anneals by molecular dynamics, and relaxations with a learned potential, and not DFT, 8 runs (145 to 305 atoms): 112 to 170 s each on one shared H100.", "relaxations with a learned potential, and not DFT, 8 runs (145 to 305 atoms): 2 to 5 s each on one shared H100.", "rev-vdW-DF2 relaxation of a slab in our DFT code, 35 runs (125 to 305 atoms): 122 to 1,822 s each on 16 vCPUs (AMD EPYC, Intel Xeon).", "a run of our DFT code that needed more memory, 4 runs (125 to 185 atoms): 284 to 1,071 s each on 16 vCPUs (AMD EPYC, Intel Xeon).", "rev-vdW-DF2 single point on a slab in our DFT code, with a search for lower electronic states, 9 runs (125 to 305 atoms): 466 to 1,513 s each on 32 vCPUs (AMD EPYC, Intel Xeon).", "r²SCAN+rVV10 single point on a slab in our DFT code, with a search for lower electronic states, 4 runs (125 to 185 atoms): 539 to 859 s each on 16 vCPUs (AMD EPYC, Intel Xeon).", "optB88-vdW single point on a slab in our DFT code, with a search for lower electronic states, 4 runs (125 to 185 atoms): 203 to 785 s each on 16 vCPUs (AMD EPYC, Intel Xeon).", "RPBE single point on a slab in our DFT code, with a search for lower electronic states, 4 runs (125 to 185 atoms): 101 to 190 s each on 16 vCPUs (AMD EPYC).", "rev-vdW-DF2 single point on a slab in our DFT code, with a search for lower electronic states (125 atoms): 273 s on 16 vCPUs (Intel Xeon).", "r²SCAN+rVV10 single point on a slab in our DFT code, with a search for lower electronic states, 5 runs (205 to 305 atoms): 283 to 532 s each on 32 vCPUs (AMD EPYC, Intel Xeon).", "optB88-vdW single point on a slab in our DFT code, with a search for lower electronic states, 5 runs (205 to 305 atoms): 113 to 218 s each on 32 vCPUs (AMD EPYC, Intel Xeon).", "RPBE single point on a slab in our DFT code, with a search for lower electronic states, 5 runs (205 to 305 atoms): 84 to 219 s each on 32 vCPUs (AMD EPYC, Intel Xeon)."]}